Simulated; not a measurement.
{"material": "amorphous SiO₂/largely crystalline HfO₂ with an oxide layer of 75% Zr and 25% Hg", "family": "dipole layers between amorphous silica and largely crystalline hafnia", "design": {"dopant": "Zr", "codopant": "Hg", "share": 25}, "added_cations_1e14_per_cm2": {"Hg": 1.81, "Zr": 5.44}, "method": "Learned potentials made this structure. NEP89 quenched the two films, and PET-MAD relaxed them, and then, with every mass set to 25 u, melted the middle of the stack at 5000 K, held it at 3200 K for 4.5 ps, cooled it to 1400 K in 9 ps and then to 100 K, and relaxed it. r²SCAN at 500 eV (PAW, Γ point, dipole correction) then relaxed it for up to 12 steps, towards 0.12 eV/Å. Atoms tagged 0 stayed where the potentials put them, and those tagged 2 moved as one body. The undoped stacks' and crystalline oxides' values were calculated beforehand in the DFT code, with the same PAW files. A threshold shift is the vacuum step of a blank, which is the same stack with a layer of HfO₂, less this stack's.", "check_against_measurements": "This method missed its check: for six elements, differences between mean shifts were 0.32 V off, where 0.25 was allowed and predicting no change gives 0.44. That supports a large change's direction, and not its size. The other quantities are unchecked. No measured shift was compared for Hg. No measured shift was compared for Zr.", "limits": "There is no silicon channel, gate metal or fixed charge, and the layer was put at the interface by hand. The potentials have no explicit long-range electrostatics. PET-MAD's energies favour large dipoles more than r²SCAN's do, so it probably exaggerates differences between layers. The slab's free faces can set its gap. The melt's height is fixed by an assumed volume for each oxide, which the added thickness mostly repeats.", "note": "This is one small glass. Its step scatters from glass to glass by 0.6 to 1.2 V, depending on the layer, so only the mean of many is a prediction. A state's shares are as the DFT code divides it among the atoms, and another division would give other shares.", "zero_of_the_shifts": "The blank only adds HfO₂ to HfO₂, which should shift nothing, yet its vacuum step lies 0.26 ± 0.05 V from that of the stack with no layer, for an unknown cause. So the zero of these shifts is unsure by about that much, and those from the blank were mostly more negative than the measured ones.", "threshold_shift_of_all_cells_V": {"mean": -0.465, "standard_error": 0.078, "cells": 104, "mean_from_the_stack_with_no_layer": -0.166}, "r2SCAN": {"vacuum_step_hafnia_less_silica_eV": -0.498, "slab_gap_eV": 3.194, "highest_filled_state_shares": {"Si": 0.0, "O": 0.94, "Hf": 0.04, "Zr": 0.0, "Hg": 0.01}, "lowest_empty_state_shares": {"Si": 0.01, "O": 0.51, "Hf": 0.02, "Zr": 0.03, "Hg": 0.43}, "threshold_shift_V": -0.354, "largest_force_left_eV_per_angstrom": 0.065, "dopants": {"Hg": {"effective_coordination_number": 2.56, "oxygen_bond_angstrom": 2.082, "share_of_its_oxygens_on_Si": 0.17, "share_of_its_oxygens_on_Hf": 0.5}, "Zr": {"effective_coordination_number": 4.71, "oxygen_bond_angstrom": 2.056, "share_of_its_oxygens_on_Si": 0.28, "share_of_its_oxygens_on_Hf": 0.6}}, "Si_O_Si_bridges": 45, "oxygens_on_one_Si": 6, "O_O_bonds": 0}, "structure_from_the_learned_potentials": {"cell_angstrom": [10.5, 10.5, 29.0], "elements": "Si O Si O O O O O O Si O O O O Si Si O Si O Si O O O O Si O Si Si O O Si O O Si Si Si O O O Si O Si O O O Si Si Si Si O O O O O O O O O O O Si Si O O Si O O Si O O O O O O O Hf Hf O O Hf O O O Hf O O Hf O Hf O O Hf O Hf O O Hf Hf O O Hf O O Hf O O O O Hf Hf Hf O O O O O Hf O Hf O O O O O O O O Hf Hf O O O Hf Hf Hf O O O O O O Hf Hf O Zr O Zr Zr Zr O O Zr O Zr O O O O O Hg O O Hg O O O", "tags": "0001010000110101000111100111100111110110010100100001100100011101111000111121211111212121212121111122121121212222111221222221121112212212122212221111111111111111111111", "positions_angstrom": [[9.522, 5.212, 6.331], [1.116, 10.161, 7.541], [8.882, 2.516, 6.324], [4.328, 0.632, 11.768], [2.77, 6.05, 5.498], [8.673, 2.434, 12.499], [8.828, 3.955, 5.547], [6.67, 3.954, 8.897], [2.35, 8.626, 5.616], [1.227, 9.735, 5.951], [2.171, 9.813, 11.414], [10.095, 6.884, 12.942], [7.623, 1.512, 6.057], [3.971, 8.178, 9.998], [9.323, 7.994, 6.27], [3.552, 4.429, 9.043], [2.025, 3.406, 5.236], [4.542, 7.228, 8.781], [2.175, 1.933, 7.286], [2.815, 0.81, 11.155], [8.418, 0.401, 10.441], [0.157, 1.312, 9.063], [3.036, 2.289, 15.281], [5.944, 7.46, 7.962], [6.15, 8.318, 6.582], [2.154, 2.221, 11.646], [9.181, 8.192, 13.423], [9.706, 7.917, 9.378], [2.816, 0.807, 9.526], [8.635, 5.38, 7.698], [1.447, 2.0, 5.829], [8.171, 8.136, 9.97], [6.566, 2.374, 10.822], [7.912, 9.434, 10.942], [0.644, 6.378, 11.712], [2.342, 3.88, 11.721], [1.71, 0.561, 5.108], [4.34, 3.071, 9.42], [6.368, 9.476, 11.334], [3.375, 7.465, 6.066], [9.518, 6.581, 5.488], [7.706, 3.357, 11.561], [7.717, 8.217, 6.163], [4.515, 5.708, 9.299], [3.365, 7.484, 7.692], [2.111, 4.739, 6.212], [3.035, 8.408, 11.33], [8.258, 4.146, 8.673], [6.875, 0.624, 7.223], [3.033, 4.495, 7.507], [9.944, 7.774, 7.776], [3.24, 6.092, 18.09], [1.01, 4.837, 12.175], [5.924, 9.937, 6.675], [8.842, 2.826, 7.922], [10.264, 9.418, 9.597], [4.935, 7.755, 5.611], [0.576, 4.932, 6.71], [10.242, 9.147, 5.582], [2.029, 7.208, 11.684], [9.402, 0.255, 9.147], [5.888, 2.649, 9.374], [5.98, 1.523, 8.215], [10.415, 6.755, 10.286], [5.163, 9.827, 12.34], [8.627, 4.073, 10.313], [8.874, 9.291, 12.257], [1.67, 0.915, 8.439], [10.326, 1.927, 5.952], [8.086, 10.448, 8.068], [2.391, 4.43, 10.171], [4.168, 8.554, 12.482], [5.104, 1.289, 20.182], [8.646, 3.497, 19.241], [1.511, 4.7, 23.887], [1.567, 10.33, 18.586], [8.516, 6.145, 22.357], [9.185, 6.778, 16.623], [0.579, 8.403, 18.362], [10.19, 7.167, 19.723], [10.34, 5.526, 18.456], [1.578, 1.074, 20.234], [6.759, 2.309, 21.881], [10.314, 2.305, 19.649], [1.504, 2.257, 23.824], [6.612, 6.266, 18.131], [3.26, 3.552, 23.463], [1.518, 6.46, 20.28], [6.761, 3.559, 23.468], [1.607, 3.617, 19.823], [5.014, 9.951, 23.884], [3.445, 2.479, 19.674], [10.258, 7.552, 21.866], [3.246, 7.275, 19.724], [8.305, 1.168, 20.269], [0.886, 7.135, 15.444], [7.624, 2.448, 16.144], [8.173, 10.228, 18.763], [6.764, 10.279, 22.07], [8.517, 9.957, 23.882], [6.704, 2.52, 19.59], [3.264, 5.023, 22.072], [6.666, 3.705, 17.638], [6.835, 7.517, 19.759], [10.26, 10.278, 22.06], [0.657, 2.591, 17.778], [3.259, 2.302, 21.876], [7.808, 7.691, 14.087], [5.014, 0.894, 22.362], [10.264, 8.806, 23.45], [1.512, 0.891, 22.349], [10.253, 2.306, 21.87], [8.713, 8.582, 19.796], [5.616, 8.931, 16.379], [8.428, 6.139, 20.136], [8.512, 2.264, 23.833], [5.014, 6.142, 22.36], [5.092, 3.796, 19.639], [3.265, 8.804, 23.454], [6.774, 7.557, 21.875], [3.268, 7.551, 21.871], [3.266, 10.275, 22.063], [5.008, 4.703, 23.892], [9.558, 2.145, 15.434], [3.191, 1.044, 18.191], [1.513, 7.509, 23.819], [3.416, 3.566, 17.807], [10.436, 8.562, 16.417], [8.31, 5.132, 17.958], [8.524, 7.513, 23.832], [6.763, 5.03, 22.078], [6.366, 9.281, 19.083], [8.512, 0.898, 22.355], [1.513, 6.137, 22.353], [4.944, 4.914, 17.635], [5.007, 2.26, 23.837], [1.128, 10.367, 16.553], [5.019, 7.51, 23.83], [8.513, 4.708, 23.888], [10.263, 5.024, 22.068], [5.05, 6.632, 20.262], [6.769, 8.807, 23.46], [10.259, 3.553, 23.459], [1.515, 9.951, 23.874], [1.623, 4.539, 18.002], [5.691, 10.123, 13.83], [9.4, 1.021, 13.745], [10.17, 5.594, 15.302], [7.191, 9.23, 15.377], [0.792, 1.162, 13.939], [6.837, 4.364, 12.535], [1.147, 1.913, 15.818], [9.828, 9.247, 14.485], [5.288, 4.23, 13.897], [8.552, 9.347, 16.932], [8.582, 4.352, 16.109], [1.02, 4.32, 15.941], [7.727, 0.619, 14.998], [6.152, 2.752, 14.834], [4.65, 10.233, 17.583], [3.036, 9.084, 19.189], [3.619, 4.158, 12.677], [4.304, 0.902, 14.705], [5.022, 5.135, 15.628], [7.142, 1.303, 17.838], [10.105, 0.461, 18.75]]}, "structure_after_r2SCAN": {"cell_angstrom": [10.5, 10.5, 29.0], "elements": "Si O Si O O O O O O Si O O O O Si Si O Si O Si O O O O Si O Si Si O O Si O O Si Si Si O O O Si O Si O O O Si Si Si Si O O O O O O O O O O O Si Si O O Si O O Si O O O O O O O Hf Hf O O Hf O O O Hf O O Hf O Hf O O Hf O Hf O O Hf Hf O O Hf O O Hf O O O O Hf Hf Hf O O O O O Hf O Hf O O O O O O O O Hf Hf O O O Hf Hf Hf O O O O O O Hf Hf O Zr O Zr Zr Zr O O Zr O Zr O O O O O Hg O O Hg O O O", "tags": "0001010000110101000111100111100111110110010100100001100100011101111000111121211111212121212121111122121121212222111221222221121112212212122212221111111111111111111111", "positions_angstrom": [[9.522, 5.212, 6.331], [1.116, 10.161, 7.541], [8.882, 2.516, 6.324], [4.389, 0.578, 11.759], [2.77, 6.05, 5.498], [8.813, 2.446, 12.398], [8.828, 3.955, 5.547], [6.67, 3.954, 8.897], [2.35, 8.626, 5.616], [1.227, 9.735, 5.951], [2.205, 9.805, 11.398], [10.235, 6.846, 12.882], [7.623, 1.512, 6.057], [4.019, 8.203, 9.987], [9.323, 7.994, 6.27], [3.564, 4.431, 9.028], [2.025, 3.406, 5.236], [4.542, 7.228, 8.781], [2.175, 1.933, 7.286], [2.882, 0.79, 11.132], [8.398, 0.371, 10.426], [0.158, 1.303, 9.07], [3.532, 2.65, 14.817], [5.944, 7.46, 7.962], [6.15, 8.318, 6.582], [2.264, 2.244, 11.524], [9.365, 8.205, 13.292], [9.701, 7.91, 9.362], [2.844, 0.759, 9.494], [8.635, 5.38, 7.698], [1.447, 2.0, 5.829], [8.147, 8.107, 9.864], [6.623, 2.325, 10.787], [7.91, 9.379, 10.878], [0.714, 6.338, 11.611], [2.399, 3.892, 11.627], [1.71, 0.561, 5.108], [4.352, 3.079, 9.434], [6.388, 9.384, 11.323], [3.375, 7.465, 6.066], [9.518, 6.581, 5.488], [7.745, 3.33, 11.537], [7.717, 8.217, 6.163], [4.516, 5.712, 9.298], [3.365, 7.484, 7.692], [2.111, 4.739, 6.212], [3.076, 8.407, 11.316], [8.258, 4.146, 8.673], [6.875, 0.624, 7.223], [3.033, 4.495, 7.507], [9.944, 7.774, 7.776], [3.764, 6.246, 17.794], [1.045, 4.811, 12.13], [5.924, 9.937, 6.675], [8.842, 2.826, 7.922], [10.262, 9.408, 9.589], [4.935, 7.755, 5.611], [0.576, 4.932, 6.71], [10.242, 9.147, 5.582], [2.085, 7.174, 11.573], [9.397, 0.247, 9.148], [5.9, 2.644, 9.379], [5.98, 1.523, 8.215], [10.421, 6.734, 10.238], [5.217, 9.768, 12.356], [8.644, 4.085, 10.291], [8.989, 9.175, 12.069], [1.67, 0.915, 8.439], [10.326, 1.927, 5.952], [8.086, 10.448, 8.068], [2.341, 4.45, 10.079], [4.176, 8.537, 12.497], [5.685, 1.457, 19.826], [9.262, 3.658, 18.89], [2.115, 4.883, 23.54], [2.132, 10.518, 18.196], [9.12, 6.328, 22.01], [9.724, 6.944, 16.28], [1.149, 8.573, 17.994], [10.792, 7.323, 19.364], [10.948, 5.699, 18.067], [2.195, 1.244, 19.878], [7.363, 2.492, 21.534], [10.9, 2.464, 19.318], [2.108, 2.439, 23.478], [7.22, 6.442, 17.796], [3.864, 3.735, 23.117], [2.104, 6.644, 19.95], [7.365, 3.742, 23.121], [2.156, 3.786, 19.464], [5.618, 10.133, 23.537], [4.004, 2.629, 19.336], [10.862, 7.735, 21.52], [3.817, 7.462, 19.398], [8.908, 1.357, 19.94], [1.428, 7.273, 15.105], [8.05, 2.599, 15.88], [8.765, 10.393, 18.468], [7.368, 10.462, 21.724], [9.121, 10.14, 23.535], [7.283, 2.702, 19.292], [3.868, 5.206, 21.725], [7.231, 3.891, 17.376], [7.436, 7.685, 19.427], [10.864, 10.461, 21.713], [1.271, 2.686, 17.431], [3.863, 2.485, 21.529], [8.026, 7.767, 14.034], [5.618, 1.076, 22.015], [10.868, 8.989, 23.103], [2.116, 1.073, 22.002], [10.856, 2.489, 21.523], [9.314, 8.731, 19.448], [6.067, 8.832, 16.362], [9.033, 6.299, 19.784], [9.116, 2.447, 23.486], [5.618, 6.324, 22.014], [5.657, 3.974, 19.366], [3.869, 8.987, 23.107], [7.378, 7.74, 21.528], [3.871, 7.733, 21.524], [3.87, 10.458, 21.716], [5.612, 4.885, 23.545], [9.99, 2.165, 15.222], [3.757, 1.23, 17.799], [2.117, 7.692, 23.473], [4.01, 3.723, 17.518], [10.966, 8.704, 16.076], [8.896, 5.292, 17.616], [9.127, 7.696, 23.485], [7.367, 5.213, 21.731], [6.956, 9.479, 18.853], [9.116, 1.08, 22.008], [2.117, 6.319, 22.006], [5.507, 5.125, 17.46], [5.611, 2.442, 23.491], [1.667, 10.53, 16.173], [5.623, 7.693, 23.483], [9.117, 4.89, 23.542], [10.866, 5.206, 21.721], [5.633, 6.786, 19.879], [7.373, 8.99, 23.113], [10.863, 3.736, 23.113], [2.119, 10.133, 23.528], [2.208, 4.664, 17.627], [5.848, 10.039, 13.812], [9.726, 1.05, 13.551], [10.713, 5.729, 14.977], [7.526, 9.306, 15.27], [1.159, 1.236, 13.653], [6.828, 4.277, 12.494], [1.606, 2.086, 15.441], [10.17, 9.306, 14.177], [5.268, 4.116, 13.886], [9.073, 9.492, 16.647], [9.124, 4.48, 15.772], [1.543, 4.405, 15.579], [8.059, 0.696, 14.75], [6.407, 2.769, 14.808], [5.241, 10.361, 17.408], [3.576, 9.27, 18.878], [3.673, 4.278, 12.503], [4.652, 1.006, 14.644], [5.363, 5.255, 15.448], [7.68, 1.457, 17.562], [10.691, 0.612, 18.437]]}, "run_times": ["melt and quench of 2 cells with the learned potential PET-MAD, 64 runs (166 atoms): 2,075 to 6,027 s each on 4 vCPUs (AMD EPYC, Intel Xeon).", "r²SCAN relaxation, 120 runs (166 atoms): 161 to 1,134 s each on 16 vCPUs (AMD EPYC, Intel Xeon).", "HSE06 single point, 3 runs (166 atoms): 475 to 554 s each on 16 vCPUs (AMD EPYC)."]}